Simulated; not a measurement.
{"material": "amorphous Zr₀.₈La₀.₂O₁.₉ on monolayer WSe₂", "family": "amorphous insulators on monolayer channels", "design": {"channel": "WSe2", "host": "Zr", "guest": "La", "share": 0.2, "nitrogen": 0}, "what": "one periodic stack of amorphous Zr₀.₈La₀.₂O₁.₉ and monolayer WSe₂, with two interfaces", "formula": "La8W12Zr32H8O80Se24", "method": "A stack is periodic, with one perfect trigonal prismatic sheet of 12 formula units between the two faces of a film of the insulator. The film was melted and quenched alone by the learned potential PET-MAD, with every mass set to 25 u, and four hydrogens on each face, which extra anions balance (two H₂O in an oxide). Restraints kept it within 21 Å, the anions apart, and each hydrogen on an anion near its face. That potential, with D3's dispersion, laid the sheet on the film and set the stack's height. Then r²SCAN+rVV10 relaxed its atoms for up to about eight steps at Γ, and r²SCAN at one other k-point lined up the sheet and the film's middle by the potentials at their atoms. The insulator's edges are medians over 6 cells of the glass alone, which PET-MAD quenched and r²SCAN relaxed. They are from PBE0 with 1/ε∞ of exact exchange, in one snapshot of PET-MAD's zero-point and 300 K vibrations. The sheet is cut from the 2H crystal, as r²SCAN+rVV10 relaxes that. Its edges are the free sheet's in HSE06, each moved as spin–orbit coupling moves r²SCAN's. The code is our DFT code, but for the crystal, the spin–orbit shifts and the glass's ε∞, which are VASP's.", "check_against_measurements": {"summary": "This method failed its check, against 20 barriers for holes by photoemission on MoS₂ and WS₂ of one or more layers. A change of insulator was 1.31 eV off (root mean square), where 0.5 was allowed and predicting no change gives 1.28. The values were 1.0 eV off, and the worst, one each of TiO₂ and ZnO, 2.5 eV. Three changes of channel on silica were 0.95 eV off, against 0.57. Six conduction edges by internal photoemission were from 0.4 eV too low to 1.4 eV too high. These figures are from before hydrogen was tethered to the anions in the melt. The channel's gap, which the barrier for electrons subtracts, is unchecked, as are the density, the permittivity and the bonds.", "properties": {}}, "caveats": ["The barriers rest on the dipoles of the film's faces, which the potential and the assumed amount of hydrogen set, and the standard errors leave that out. The potential feels no long-range field, and nothing keeps a film unpolarised. So a stack's barriers are for the film's middle, between faces whose own can differ by 2 eV. An insulator that is grown on a sheet may meet it quite differently, and its screening of the sheet's gap isn't included.", "A stack has a gap if r²SCAN gives it over 0.3 eV at its one k-point. The others are averaged in, and the mean is unsound if they are the majority.", "By our own rule, a cell is partly crystallised if its cations' strongest Bragg peak is over half a perfect crystal's. Glassy ones have 0.15 to 0.4 of it, and some lie between.", "The hybrid's gaps of these glasses can miss those of real films by about 2 eV either way. Silica's is 9.9 eV against a measured 8.9 (Afanas'ev and Stesmans, 2000).", "The quick quench leaves defects in some films, such as molecules of water, or silicon with under four anions."], "this_stack": {"electron_barrier_ev": 1.924, "hole_barrier_ev": 2.022, "r2scan_gap_at_one_k_point_ev": 2.265}, "mean_of_all_stacks": {"electron_barrier_ev": 1.833, "hole_barrier_ev": 2.112, "percent_with_a_gap": 100.0}, "partly_crystallised": false, "strongest_bragg_peak_of_the_cations": 0.185, "closest_pair_across_without_hydrogen": {"atoms": "Se–O", "angstrom": 3.09}, "hydrogens_on_no_anion": 0, "oxygens_with_two_or_more_hydrogens": 0, "quench_ps": 14.1, "structure_from_learned_potential": {"lattice_angstrom": [[11.424, 0.0, 0.0], [-5.712, 9.894, 0.0], [0.0, 0.0, 25.703]], "sites_fractional": [["W", 0.1924, 0.6762, 0.0655], ["Se", 0.859, 0.3423, 0.0006], ["Se", 0.8601, 0.3434, 0.1302], ["W", 0.358, 0.0087, 0.0653], ["Se", 0.0263, 0.676, 0.9998], ["Se", 0.026, 0.6764, 0.1302], ["W", 0.1922, 0.1768, 0.0654], ["Se", 0.8584, 0.8425, 0.0013], ["Se", 0.8612, 0.8439, 0.1309], ["W", 0.3576, 0.5081, 0.0667], ["Se", 0.0247, 0.1753, 0.0008], ["Se", 0.0265, 0.1772, 0.1302], ["W", 0.5251, 0.8443, 0.0674], ["Se", 0.194, 0.51, 0.0008], ["Se", 0.1912, 0.5094, 0.1306], ["W", 0.5265, 0.3442, 0.0657], ["Se", 0.1922, 0.0099, 0.0006], ["Se", 0.1917, 0.0095, 0.1296], ["W", 0.6955, 0.6759, 0.067], ["Se", 0.36, 0.3442, 0.0009], ["Se", 0.3586, 0.3416, 0.1306], ["W", 0.8595, 0.0096, 0.0661], ["Se", 0.5281, 0.6778, 0.0048], ["Se", 0.526, 0.6756, 0.1313], ["W", 0.6937, 0.1768, 0.0657], ["Se", 0.3604, 0.8428, 0.0012], ["Se", 0.3569, 0.843, 0.1309], ["W", 0.86, 0.5097, 0.0655], ["Se", 0.5263, 0.1766, 0.0011], ["Se", 0.526, 0.176, 0.129], ["W", 0.0256, 0.8423, 0.0652], ["Se", 0.6937, 0.5099, 0.0015], ["Se", 0.6933, 0.5083, 0.131], ["W", 0.026, 0.3431, 0.0653], ["Se", 0.6916, 0.0087, 0.0025], ["Se", 0.6936, 0.011, 0.1312], ["Zr", 0.8705, 0.6277, 0.7016], ["Zr", 0.307, 0.6788, 0.6438], ["Zr", 0.973, 0.9379, 0.4006], ["O", 0.5197, 0.0818, 0.6091], ["Zr", 0.1414, 0.317, 0.6674], ["La", 0.9298, 0.9295, 0.632], ["O", 0.1461, 0.8508, 0.5665], ["O", 0.0173, 0.1122, 0.4444], ["O", 0.7241, 0.8167, 0.8125], ["O", 0.1777, 0.02, 0.6533], ["O", 0.7791, 0.4468, 0.3302], ["O", 0.5969, 0.3346, 0.54], ["O", 0.7684, 0.8897, 0.7127], ["O", 0.3754, 0.8333, 0.5824], ["O", 0.0638, 0.3824, 0.3512], ["O", 0.7607, 0.3145, 0.6259], ["Zr", 0.5687, 0.6491, 0.6166], ["O", 0.9308, 0.3087, 0.6968], ["O", 0.9144, 0.0288, 0.3513], ["Zr", 0.8353, 0.1067, 0.7136], ["O", 0.3433, 0.1239, 0.5547], ["O", 0.7545, 0.2547, 0.4613], ["O", 0.2612, 0.4168, 0.8538], ["Zr", 0.9083, 0.4438, 0.4739], ["Zr", 0.3085, 0.1709, 0.3074], ["O", 0.5568, 0.5197, 0.5589], ["O", 0.4245, 0.2891, 0.7506], ["O", 0.1761, 0.0825, 0.3726], ["Zr", 0.3858, 0.8966, 0.7383], ["O", 0.6289, 0.5754, 0.889], ["O", 0.8021, 0.1228, 0.8891], ["O", 0.8972, 0.0691, 0.7875], ["O", 0.8244, 0.4902, 0.8292], ["O", 0.3568, 0.8922, 0.4732], ["La", 0.6108, 0.2649, 0.3917], ["O", 0.0287, 0.1225, 0.6914], ["La", 0.9089, 0.1353, 0.5182], ["O", 0.8297, 0.0734, 0.6271], ["Zr", 0.7181, 0.0004, 0.8281], ["Zr", 0.2157, 0.466, 0.5363], ["O", 0.0602, 0.3908, 0.4779], ["La", 0.2636, 0.1921, 0.4593], ["Zr", 0.748, 0.6187, 0.831], ["Zr", 0.9717, 0.4324, 0.6226], ["O", 0.2863, 0.6205, 0.4828], ["Zr", 0.5523, 0.4435, 0.7125], ["O", 0.813, 0.6427, 0.5411], ["O", 0.3463, 0.6883, 0.7342], ["O", 0.153, 0.5016, 0.6716], ["O", 0.5163, 0.7918, 0.6585], ["O", 0.1539, 0.5862, 0.579], ["Zr", 0.0817, 0.2211, 0.3572], ["O", 0.6, 0.0327, 0.3909], ["O", 0.3797, 0.6076, 0.3723], ["Zr", 0.2451, 0.9086, 0.4041], ["O", 0.9922, 0.534, 0.4028], ["O", 0.9588, 0.8229, 0.7091], ["O", 0.7036, 0.6072, 0.7534], ["Zr", 0.6559, 0.57, 0.4829], ["O", 0.2501, 0.3584, 0.4054], ["O", 0.5022, 0.3959, 0.4465], ["O", 0.0457, 0.6721, 0.4897], ["O", 0.2194, 0.3451, 0.7403], ["O", 0.5748, 0.871, 0.8858], ["O", 0.5459, 0.3433, 0.6425], ["O", 0.2637, 0.82, 0.6728], ["Zr", 0.7348, 0.4724, 0.5892], ["O", 0.937, 0.7778, 0.8274], ["Zr", 0.1757, 0.5241, 0.401], ["O", 0.987, 0.5912, 0.746], ["O", 0.9704, 0.9708, 0.5434], ["O", 0.6768, 0.5979, 0.3682], ["O", 0.7188, 0.3932, 0.7214], ["O", 0.3783, 0.157, 0.2397], ["O", 0.9302, 0.583, 0.6356], ["O", 0.405, 0.1095, 0.4283], ["Zr", 0.3013, 0.9708, 0.6177], ["O", 0.0598, 0.3202, 0.5892], ["Zr", 0.6313, 0.965, 0.6105], ["O", 0.4923, 0.5746, 0.6917], ["O", 0.467, 0.5965, 0.7966], ["O", 0.6743, 0.0236, 0.5341], ["Zr", 0.9864, 0.8112, 0.5133], ["O", 0.1249, 0.9389, 0.4579], ["Zr", 0.4736, 0.4972, 0.3856], ["O", 0.0577, 0.4552, 0.8023], ["Zr", 0.8685, 0.3853, 0.7734], ["O", 0.7569, 0.1798, 0.7788], ["O", 0.7655, 0.493, 0.4445], ["O", 0.0269, 0.8016, 0.3682], ["La", 0.5415, 0.1167, 0.5117], ["O", 0.4594, 0.3279, 0.3423], ["O", 0.3671, 0.567, 0.5947], ["La", 0.4793, 0.7987, 0.426], ["O", 0.2684, 0.87, 0.7934], ["O", 0.8865, 0.4391, 0.5512], ["Zr", 0.9286, 0.9117, 0.773], ["O", 0.5532, 0.9034, 0.7763], ["Zr", 0.864, 0.6134, 0.3817], ["O", 0.1304, 0.0384, 0.7752], ["O", 0.8494, 0.7644, 0.448], ["O", 0.1825, 0.2362, 0.2928], ["O", 0.7134, 0.6012, 0.6473], ["O", 0.2878, 0.6648, 0.8468], ["O", 0.279, 0.331, 0.5316], ["Zr", 0.4108, 0.3103, 0.579], ["O", 0.5537, 0.6475, 0.4507], ["Zr", 0.6081, 0.2078, 0.6752], ["O", 0.695, 0.8249, 0.5889], ["Zr", 0.571, 0.745, 0.7437], ["O", 0.33, 0.9963, 0.3301], ["O", 0.6411, 0.0533, 0.688], ["La", 0.0863, 0.6832, 0.8257], ["O", 0.2953, 0.2912, 0.6463], ["Zr", 0.2285, 0.7495, 0.5239], ["La", 0.459, 0.6178, 0.8871], ["Zr", 0.2522, 0.5052, 0.7812], ["O", 0.4031, 0.0742, 0.7025], ["Zr", 0.2469, 0.1414, 0.7186], ["O", 0.2574, 0.743, 0.3902], ["H", 0.4239, 0.1501, 0.2096], ["H", 0.3568, 0.9497, 0.3061], ["H", 0.7161, 0.4562, 0.3081], ["H", 0.6908, 0.0544, 0.3815], ["H", 0.8856, 0.2072, 0.8871], ["H", 0.3532, 0.7578, 0.8383], ["H", 0.2528, 0.3295, 0.8483], ["H", 0.5908, 0.9182, 0.9186]]}, "structure_after_r2scan": {"lattice_angstrom": [[11.424, 0.0, 0.0], [-5.712, 9.894, 0.0], [0.0, 0.0, 25.703]], "sites_fractional": [["W", 0.2296, 0.6954, 0.0685], ["Se", 0.8954, 0.3612, 0.0031], ["Se", 0.8966, 0.3619, 0.1335], ["W", 0.3949, 0.0286, 0.0685], ["Se", 0.0625, 0.6946, 0.0032], ["Se", 0.0623, 0.6955, 0.1331], ["W", 0.2292, 0.1956, 0.0681], ["Se", 0.8951, 0.8616, 0.0031], ["Se", 0.8971, 0.8623, 0.1337], ["W", 0.3952, 0.5276, 0.0689], ["Se", 0.0615, 0.1944, 0.0032], ["Se", 0.0628, 0.1955, 0.1334], ["W", 0.5621, 0.8633, 0.0699], ["Se", 0.2297, 0.5292, 0.0033], ["Se", 0.2286, 0.5281, 0.1335], ["W", 0.5627, 0.363, 0.0684], ["Se", 0.2292, 0.029, 0.003], ["Se", 0.2272, 0.028, 0.1329], ["W", 0.7313, 0.6949, 0.069], ["Se", 0.3963, 0.3625, 0.0031], ["Se", 0.3952, 0.3612, 0.1337], ["W", 0.8955, 0.028, 0.0686], ["Se", 0.5647, 0.6976, 0.006], ["Se", 0.5629, 0.6946, 0.1339], ["W", 0.7298, 0.1954, 0.0686], ["Se", 0.3961, 0.8623, 0.0039], ["Se", 0.3943, 0.8623, 0.1341], ["W", 0.8956, 0.5277, 0.0684], ["Se", 0.5628, 0.1956, 0.0036], ["Se", 0.5629, 0.1958, 0.133], ["W", 0.0622, 0.8621, 0.0678], ["Se", 0.7299, 0.5287, 0.0034], ["Se", 0.7297, 0.5278, 0.1339], ["W", 0.0624, 0.3617, 0.0681], ["Se", 0.7281, 0.0278, 0.0044], ["Se", 0.7301, 0.0296, 0.1342], ["Zr", 0.858, 0.6203, 0.7005], ["Zr", 0.2946, 0.6725, 0.6433], ["Zr", 0.9625, 0.9316, 0.3986], ["O", 0.5109, 0.0775, 0.6076], ["Zr", 0.128, 0.3114, 0.6683], ["La", 0.9176, 0.9248, 0.6316], ["O", 0.135, 0.8459, 0.5647], ["O", 0.0041, 0.1061, 0.4424], ["O", 0.7196, 0.8121, 0.8131], ["O", 0.1647, 0.012, 0.6518], ["O", 0.7683, 0.4405, 0.3289], ["O", 0.5861, 0.3318, 0.5377], ["O", 0.7587, 0.8834, 0.7126], ["O", 0.3646, 0.8283, 0.5813], ["O", 0.0515, 0.3762, 0.3495], ["O", 0.7493, 0.3098, 0.6248], ["Zr", 0.5567, 0.6436, 0.6164], ["O", 0.9183, 0.3013, 0.6962], ["O", 0.9027, 0.0222, 0.3493], ["Zr", 0.8208, 0.1, 0.714], ["O", 0.3332, 0.1198, 0.5546], ["O", 0.7429, 0.2482, 0.4605], ["O", 0.252, 0.414, 0.8559], ["Zr", 0.8967, 0.4367, 0.4729], ["Zr", 0.2947, 0.1649, 0.3052], ["O", 0.5449, 0.5142, 0.5583], ["O", 0.415, 0.2828, 0.749], ["O", 0.1638, 0.0788, 0.3705], ["Zr", 0.3906, 0.8971, 0.7349], ["O", 0.6265, 0.5772, 0.8909], ["O", 0.7956, 0.1215, 0.8897], ["O", 0.8871, 0.0632, 0.787], ["O", 0.8162, 0.4886, 0.827], ["O", 0.3446, 0.8866, 0.4723], ["La", 0.5996, 0.2607, 0.3907], ["O", 0.0157, 0.1162, 0.6918], ["La", 0.8975, 0.1297, 0.5172], ["O", 0.8139, 0.0668, 0.6281], ["Zr", 0.7118, 0.9953, 0.8293], ["Zr", 0.2033, 0.4597, 0.5361], ["O", 0.0482, 0.3839, 0.4775], ["La", 0.2517, 0.1873, 0.4575], ["Zr", 0.7427, 0.6192, 0.8317], ["Zr", 0.9596, 0.4267, 0.6215], ["O", 0.2752, 0.6141, 0.4823], ["Zr", 0.543, 0.4391, 0.7124], ["O", 0.8015, 0.6371, 0.5393], ["O", 0.3371, 0.6827, 0.7348], ["O", 0.1401, 0.4957, 0.6705], ["O", 0.5043, 0.7867, 0.6584], ["O", 0.1424, 0.5817, 0.5782], ["Zr", 0.0687, 0.2143, 0.3556], ["O", 0.5865, 0.0253, 0.3919], ["O", 0.3691, 0.6015, 0.3707], ["Zr", 0.2339, 0.9023, 0.4028], ["O", 0.9806, 0.527, 0.4021], ["O", 0.9477, 0.8155, 0.7082], ["O", 0.6923, 0.6042, 0.7537], ["Zr", 0.6418, 0.56, 0.482], ["O", 0.236, 0.3542, 0.404], ["O", 0.4899, 0.3888, 0.4445], ["O", 0.0349, 0.667, 0.4881], ["O", 0.211, 0.3436, 0.7399], ["O", 0.5693, 0.8651, 0.8875], ["O", 0.5345, 0.3389, 0.6415], ["O", 0.2568, 0.8164, 0.6722], ["Zr", 0.7233, 0.4675, 0.5878], ["O", 0.9332, 0.7765, 0.8261], ["Zr", 0.1656, 0.5159, 0.3998], ["O", 0.9787, 0.5843, 0.7425], ["O", 0.9569, 0.9627, 0.5423], ["O", 0.6646, 0.5876, 0.3666], ["O", 0.7089, 0.3893, 0.7204], ["O", 0.372, 0.1563, 0.2366], ["O", 0.9179, 0.5777, 0.6343], ["O", 0.3927, 0.1034, 0.4256], ["Zr", 0.2903, 0.9649, 0.6162], ["O", 0.0477, 0.3142, 0.5885], ["Zr", 0.6169, 0.9583, 0.61], ["O", 0.482, 0.5694, 0.6919], ["O", 0.4612, 0.5915, 0.7987], ["O", 0.6632, 0.0169, 0.5336], ["Zr", 0.9739, 0.8048, 0.5116], ["O", 0.1131, 0.9338, 0.4559], ["Zr", 0.4639, 0.4921, 0.3835], ["O", 0.0514, 0.4546, 0.8012], ["Zr", 0.861, 0.3823, 0.7733], ["O", 0.7498, 0.1763, 0.7794], ["O", 0.7544, 0.4863, 0.4434], ["O", 0.0171, 0.7961, 0.3664], ["La", 0.5297, 0.1092, 0.5105], ["O", 0.444, 0.3202, 0.3408], ["O", 0.355, 0.5607, 0.5944], ["La", 0.4663, 0.7915, 0.4257], ["O", 0.2777, 0.8756, 0.7912], ["O", 0.876, 0.4343, 0.5501], ["Zr", 0.9223, 0.9088, 0.7718], ["O", 0.551, 0.8973, 0.7767], ["Zr", 0.8549, 0.6073, 0.3808], ["O", 0.1231, 0.0325, 0.7735], ["O", 0.8402, 0.7576, 0.4452], ["O", 0.1688, 0.2289, 0.2905], ["O", 0.7018, 0.5964, 0.6466], ["O", 0.2825, 0.6635, 0.8469], ["O", 0.2675, 0.3258, 0.53], ["Zr", 0.3978, 0.3055, 0.5785], ["O", 0.5439, 0.6416, 0.4494], ["Zr", 0.5967, 0.2048, 0.6736], ["O", 0.6818, 0.8189, 0.5884], ["Zr", 0.5673, 0.738, 0.7449], ["O", 0.3145, 0.9883, 0.3275], ["O", 0.623, 0.0459, 0.6895], ["La", 0.0873, 0.6891, 0.8191], ["O", 0.2811, 0.2837, 0.6455], ["Zr", 0.2161, 0.7427, 0.523], ["La", 0.452, 0.6129, 0.889], ["Zr", 0.2469, 0.5024, 0.7825], ["O", 0.3922, 0.0707, 0.6996], ["Zr", 0.2386, 0.1349, 0.7164], ["O", 0.2455, 0.7359, 0.3894], ["H", 0.4259, 0.122, 0.2219], ["H", 0.3345, 0.936, 0.3036], ["H", 0.706, 0.4517, 0.3068], ["H", 0.6778, 0.0481, 0.3828], ["H", 0.8763, 0.2082, 0.8857], ["H", 0.3485, 0.7558, 0.8375], ["H", 0.2369, 0.3235, 0.8517], ["H", 0.5816, 0.9159, 0.9191]]}, "definitions": "The barrier for holes is the channel's valence edge less the insulator's, and that for electrons is the insulator's conduction edge less the channel's. By our own rule, the glass's valence edge passes over one filled level for every 20 anions, which in oxides usually puts it 0.2 to 0.7 eV under the highest, and with nitrogen can put it further. Its conduction edge passes over up to as many empty levels that are spread over fewer than ten atoms.", "run_times": ["r²SCAN and HSE06 on the channel in our DFT code, 2 runs (3 to 12 atoms): 24 to 45 s each on 16 vCPUs (AMD EPYC, Intel Xeon).", "melt, quench and vibrations of the glass with PET-MAD, 6 runs (87 atoms): 1,608 to 2,473 s each on 4 vCPUs (AMD EPYC).", "r²SCAN relaxation of the glass in our DFT code, 6 runs (87 atoms): 138 to 310 s each on 16 vCPUs (AMD EPYC, Intel Xeon).", "levels of the glass in our DFT code, once with HSE06 and twice with dielectric-dependent PBE0, 6 runs (87 atoms): 218 to 367 s each on 16 vCPUs (AMD EPYC, Intel Xeon).", "melt and quench of the film with PET-MAD, 16 runs (128 atoms): 1,091 to 3,009 s each on 4 vCPUs (AMD EPYC, Intel Xeon).", "relaxation of the sheet on the film with PET-MAD and D3, 16 runs (164 atoms): 235 to 775 s each on 4 vCPUs (AMD EPYC, Intel Xeon).", "r²SCAN+rVV10 relaxation of the stack in our DFT code, 16 runs (164 atoms): 88 to 210 s each on 16 vCPUs (AMD EPYC, Intel Xeon)."]}